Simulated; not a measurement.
{"formula": "TlPbI3", "space_group": "Cmcm", "property": "relaxed structure and ground state", "method": {"name": "r²SCAN+D4", "program": "dft", "in_general": "The crystal is relaxed with density functional theory in a plane-wave PAW code, using r²SCAN+D4, with spin. That is r²SCAN, a meta-GGA functional, with the D4 correction for dispersion forces. DFT starts from a learned potential's guess (PET-MAD or PET-OMat) where that lies near the starting structure, and from the starting structure too where the guess goes far. A few collinear magnetic orders are tried wherever a moment survives, and the relaxation keeps the starting symmetry unless such an order lowers it. All this is at 0 K, for perfectly ordered crystals, without zero-point energy, spin–orbit coupling or a Hubbard U. D4 adds an attraction between pairs of atoms, whose strength goes by their elements, their numbers of neighbours and their estimated charges, and a term for triples. For many elements the pairs' strength can change abruptly with the number of neighbours, which put steps of up to 40 meV per atom in the energies of their measured crystals as we scaled the cells. Such steps turned up with Be, Na, Mg, K, Ca, Cr, Mn, Fe, Co, Ni, Rb, Sr, Tc, Ru, Pd, In, Sn, Cs, Ba, Eu, Re, Os, Tl and Pb, though seldom with some of them. Smaller ones, of up to about 7 meV per atom, also turned up with some of the other elements, most often Mo and W.", "caveats": ["Spin–orbit coupling, which is left out, may narrow this gap. In our tests on 186 insulators with lead, pooled over methods from PBE and r²SCAN to hybrids and G₀W₀, it took 0.3 eV off the gap in the median, and up to 1.4."]}, "notes": ["The dispersion term of r²SCAN+D4 can change abruptly with an atom's number of neighbours. As we scaled measured crystals' cells, this put steps of up to 13 meV per atom in the energies of some with Tl, and of up to 13 meV per atom in the energies of some with Pb. We didn't check this crystal or its elements' references for such a step. One could make its cell and energy wrong."], "values": {"volume_Å3_per_atom": 41.8, "density_g_per_cm3": 6.29, "formation_energy_eV_per_atom": -0.763, "band_gap_eV": 2.5, "least_direct_gap_eV": 2.5, "magnetic_order": "none"}, "structure": {"cell": {"a": 4.648, "b": 15.118, "c": 11.897}, "sites": [["Tl", "4c", 0, 0.2498, 0.25], ["Pb", "4a", 0, 0, 0], ["I", "4c", 0, 0.9214, 0.25], ["I", "8f", 0, 0.3577, 0.5566]], "relaxed_in": "r²SCAN+D4", "starting_structure": "a measured one from the Crystallography Open Database", "before_relaxation": {"space_group": "Cmcm", "cell": {"a": 4.625, "b": 14.885, "c": 11.857}, "sites": [["Tl", "4c", 0, 0.2489, 0.25], ["Pb", "4a", 0, 0, 0], ["I", "4c", 0, 0.9224, 0.25], ["I", "8f", 0, 0.3564, 0.5565]]}}, "measured": ["Measured at an unlisted temperature: a = 4.625 Å, b = 14.885 Å and c = 11.857 Å (Zeitschrift für Naturforschung B 32, 975, 1977; COD 7221381). The relaxed volume is 2.4% larger. In the measured cell, the relaxed fractional coordinates put every atom within 0.02 Å of its measured place."], "notes_on_the_results": {"notes": ["Relaxed TlPbI₃: space group Cmcm, 10 atoms in the primitive cell, 41.80 Å³ per atom, 6.29 g/cm³", "Neighbours: Tl has 8 I (2 at 3.48, 4 at 3.65 and 2 at 4.00 Å). Pb has 6 I (2 at 3.20 and 4 at 3.24 Å) [PbI₆ octahedron, angles 87 to 93°]. I1 has 2 Pb at 3.20 Å and 2 Tl at 3.48 Å. I2 has 2 Pb at 3.24 Å (92° apart) and 3 Tl (2 at 3.65 and 1 at 4.00 Å).", "Formation energy: −0.763 eV per atom, from hcp Tl (space group P6_3/mmc), fcc Pb (space group Fm-3m) and solid I₂ (space group Cmce).", "Magnetism: no moments survive from a start with parallel spins.", "Band gap (r²SCAN+D4): 2.50 eV, direct, at the zone-boundary point k = (0, 1, 0). Spin–orbit coupling, which is left out, may narrow this gap. In our tests on 186 insulators with lead, pooled over methods from PBE and r²SCAN to hybrids and G₀W₀, it took 0.3 eV off the gap in the median, and up to 1.4. Here k is in the reciprocal axes of the conventional cell."]}, "run_times": {"this_calculation": ["r²SCAN+D4 single point (10 atoms, 24 k-points, spin-polarised): 33 s on 4 vCPUs (AMD EPYC).", "r²SCAN+D4 relaxation (10 atoms, 24 k-points, 6 steps): 48 s on 4 vCPUs (AMD EPYC).", "r²SCAN+D4 relaxation (10 atoms, 96 k-points, 2 steps): 6 s on 16 vCPUs (AMD EPYC).", "r²SCAN+D4 single point with band energies, 2 runs (10 atoms, 24 k-points): 7 s (bands at 4 k-points) and 17 s (bands at 49 k-points) on 4 vCPUs (AMD EPYC).", "Together these used 8.6 vCPU-minutes."]}}